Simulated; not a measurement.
{"formula": "ZnCo2O4", "space_group": "Fd-3m", "property": "relaxed structure and ground state", "method": {"name": "r²SCAN+rVV10", "program": "dft", "in_general": "The crystal is relaxed with density functional theory in a plane-wave PAW code, using r²SCAN+rVV10, with spin. That is r²SCAN, a meta-GGA functional, with the nonlocal rVV10 term for dispersion forces. DFT starts from a learned potential's guess (PET-MAD or PET-OMat) where that lies near the starting structure, and from the starting structure too where the guess goes far. A few collinear magnetic orders are tried wherever a moment survives, and the relaxation keeps the starting symmetry unless such an order lowers it. All this is at 0 K, for perfectly ordered crystals, without zero-point energy, spin–orbit coupling or a Hubbard U."}, "values": {"volume_Å3_per_atom": 9.28, "density_g_per_cm3": 6.32, "formation_energy_eV_per_atom": -1.549, "cohesive_energy_eV_per_atom": 4.84, "band_gap_eV": 1.65, "least_direct_gap_eV": 1.65, "magnetic_order": "none"}, "structure": {"origin_choice": 2, "cell": {"a": 8.039}, "sites": [["Zn", "8a", 0.125, 0.125, 0.125], ["Co", "16d", 0.5, 0.5, 0.5], ["O", "32e", 0.264, 0.264, 0.264]], "relaxed_in": "r²SCAN+rVV10", "starting_structure": "a calculated one from the Materials Project", "before_relaxation": {"space_group": "Fd-3m", "origin_choice": 2, "cell": {"a": 8.067}, "sites": [["Zn", "8a", 0.125, 0.125, 0.125], ["Co", "16d", 0.5, 0.5, 0.5], ["O", "32e", 0.2641, 0.2641, 0.2641]]}}, "notes_on_the_results": {"notes": ["Relaxed ZnCo₂O₄: space group Fd-3m, 14 atoms in the primitive cell, 9.28 Å³ per atom, 6.32 g/cm³", "Neighbours: Zn has 4 O at 1.94 Å [ZnO₄ tetrahedron]. Co has 6 O at 1.90 Å [CoO₆ octahedron, angles 83 to 97°]. O has 3 Co at 1.90 Å and 1 Zn at 1.94 Å. The shortest Co–Co distance is 2.84 Å, Zn–Co 3.33 Å and Zn–Zn 3.48 Å.", "Formation energy: −1.549 eV per atom, from hcp Zn (space group P6_3/mmc), ferromagnetic fcc Co (space group Fm-3m, lower in r²SCAN+rVV10 than its usual form) and O₂ molecules.", "Magnetism: no moments. No lower state came from starting with parallel or opposed spins.", "Band gap (r²SCAN+rVV10): 1.65 eV, direct, at a point near k = (0.97, 0, 0). Here k is in the reciprocal axes of the conventional cell."]}, "run_times": {"this_calculation": ["r²SCAN+rVV10 single point, 5 runs (14 atoms): from 3 s (4×4×4 k-mesh, light settings) to 15 s (5×5×5 k-mesh, spin-polarised, light settings) on 4 vCPUs, summing to 42 s.", "r²SCAN+rVV10 single point, 2 runs (28 atoms, 64 k-points, spin-polarised, light settings): 10 to 12 s each on 16 vCPUs.", "r²SCAN+rVV10 relaxation (14 atoms, 4×4×4 k-mesh, 5 steps): 5 s on 4 vCPUs (AMD EPYC).", "r²SCAN+rVV10 single point (14 atoms, 128 k-points, spin-polarised, light settings): 17 s on 4 vCPUs (Intel Xeon).", "r²SCAN+rVV10 single point with band energies, 3 runs (14 atoms, 4×4×4 k-mesh): from 4 s (bands at 19 k-points) to 9 s (bands at 34 k-points) on 4 vCPUs, summing to 17 s.", "Together these used 11 vCPU-minutes."]}}